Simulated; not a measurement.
{"series": "on hydroxylated monoclinic ZrO₂(001), with 7.5 bridging OH per nm²: first HfL₄ binds at O–H and loses L as HL; and in this step H₂O replaces the grafted group's L with OH, releasing HL", "what_changes": "the ligand L", "about": "These values are gathered from the members' own records, and the series may have further members that aren't given here. A pair of members is compared in the methods that have both. The methods disagree on it if two put it in opposite orders, each by more than any stated margin, and it's otherwise too close to tell if one is within that margin. Signs are counted likewise. A percentage is null where the mean size is within the margin. Agreement between methods doesn't show that they're right.", "quantities": [{"quantity": "the barrier from the lowest earlier minimum on the surface to the saddle, in eV", "methods_and_checks": ["Plane-wave PAW DFT on slabs in the DFT code, with no zero-point terms. A learned potential proposed the structures, r²SCAN+rVV10 converged them, and any other method is a single point on those. This sort of step missed our check against measurements. Against 4 measured apparent activation energies, of silanes with silica's OH and of water with Al–CH₃, with zero-point terms added, r²SCAN+rVV10 was off by 0.27 eV on average (31% of their mean size), and too low in 2. On the same structures the error was 0.26 eV (30%) in HSE06-D3(BJ), 0.28 eV (33%) in rev-vdW-DF2, 0.48 eV (56%) in RPBE. Of 5 differences over 0.3 eV between those cases, r²SCAN+rVV10 had the right sign in 3, and was off by 0.45 eV (55%) on average. One reference was measured in supercritical CO₂, and one is our slope through two measured rates. No barrier of a metal precursor, or on a nitride, was checked. As a rough test of energies, one molecule's ligand exchanges in r²SCAN+rVV10 released this share of a whole cycle's measured heat, which includes the film's condensation: 72% for Al₂O₃. RPBE has no dispersion term, so can put a state that dispersion binds, as it does a large adsorbed molecule, far too high. The methods' agreement is therefore also counted without it."], "members": [{"member": "Cl", "note": "Its own record lists a doubt. It counts from the gas bound at another site.", "r²SCAN+rVV10": 0.97, "HSE06-D3(BJ)": 1.04, "rev-vdW-DF2": 0.97, "RPBE": 1.31, "ωB97M-V": 1.07}, {"member": "NEtMe", "note": "Its own record lists a doubt. Its largest rise ends at a product far above its lowest. Its barrier is out of a deeper well, in which a bond has already changed.", "r²SCAN+rVV10": 0.18, "HSE06-D3(BJ)": 0.2, "rev-vdW-DF2": 0.15, "RPBE": 0.12, "ωB97M-V": 0.19}, {"member": "NMe₂", "note": "Its own record lists a doubt. Its largest rise ends at a product far above its lowest. Its barrier is out of a deeper well, in which a bond has already changed.", "r²SCAN+rVV10": 0.27, "HSE06-D3(BJ)": 0.3, "rev-vdW-DF2": 0.29, "RPBE": 0.34, "ωB97M-V": 0.25}], "agreement": {"margin": 0.03, "all methods but RPBE": {"on_each_member's_sign": {"agree": 3, "disagree": 0}, "on_each_pair's_order": {"agree": 3, "disagree": 0}}, "all methods": {"on_each_member's_sign": {"agree": 3, "disagree": 0}, "on_each_pair's_order": {"agree": 3, "disagree": 0}}, "HSE06-D3(BJ) against r²SCAN+rVV10": {"on_each_member's_sign": {"agree": 3, "disagree": 0}, "on_each_pair's_order": {"agree": 3, "disagree": 0}, "mean_difference": 0.04, "mean_absolute_difference_as_percent_of_the_mean_size": 8.5, "mean_absolute_difference_in_changes_between_members_as_percent_of_their_mean_size": 6.3}, "rev-vdW-DF2 against r²SCAN+rVV10": {"on_each_member's_sign": {"agree": 3, "disagree": 0}, "on_each_pair's_order": {"agree": 3, "disagree": 0}, "mean_difference": -0.00333, "mean_absolute_difference_as_percent_of_the_mean_size": 3.5, "mean_absolute_difference_in_changes_between_members_as_percent_of_their_mean_size": 6.3}, "ωB97M-V against r²SCAN+rVV10": {"on_each_member's_sign": {"agree": 3, "disagree": 0}, "on_each_pair's_order": {"agree": 3, "disagree": 0}, "mean_difference": 0.03, "mean_absolute_difference_as_percent_of_the_mean_size": 9.2, "mean_absolute_difference_in_changes_between_members_as_percent_of_their_mean_size": 15.2}, "RPBE against r²SCAN+rVV10": {"on_each_member's_sign": {"agree": 3, "disagree": 0}, "on_each_pair's_order": {"agree": 3, "disagree": 0}, "mean_difference": 0.117, "mean_absolute_difference_as_percent_of_the_mean_size": 33.1, "mean_absolute_difference_in_changes_between_members_as_percent_of_their_mean_size": 50.6}}}, {"quantity": "the largest rise on the whole way from the reactants to the products, any desorption included, in eV", "methods_and_checks": ["Plane-wave PAW DFT on slabs in the DFT code, with no zero-point terms. A learned potential proposed the structures, r²SCAN+rVV10 converged them, and any other method is a single point on those. This sort of step missed our check against measurements. Against 4 measured apparent activation energies, of silanes with silica's OH and of water with Al–CH₃, with zero-point terms added, r²SCAN+rVV10 was off by 0.27 eV on average (31% of their mean size), and too low in 2. On the same structures the error was 0.26 eV (30%) in HSE06-D3(BJ), 0.28 eV (33%) in rev-vdW-DF2, 0.48 eV (56%) in RPBE. Of 5 differences over 0.3 eV between those cases, r²SCAN+rVV10 had the right sign in 3, and was off by 0.45 eV (55%) on average. One reference was measured in supercritical CO₂, and one is our slope through two measured rates. No barrier of a metal precursor, or on a nitride, was checked. As a rough test of energies, one molecule's ligand exchanges in r²SCAN+rVV10 released this share of a whole cycle's measured heat, which includes the film's condensation: 72% for Al₂O₃. RPBE has no dispersion term, so can put a state that dispersion binds, as it does a large adsorbed molecule, far too high. The methods' agreement is therefore also counted without it."], "members": [{"member": "Cl", "note": "Its own record lists a doubt. It counts from the gas bound at another site.", "r²SCAN+rVV10": 1.24, "HSE06-D3(BJ)": 1.24, "rev-vdW-DF2": 1.08, "RPBE": 1.31, "ωB97M-V": 1.2}, {"member": "NEtMe", "note": "Its own record lists a doubt. Its largest rise ends at a product far above its lowest. Its barrier is out of a deeper well, in which a bond has already changed.", "r²SCAN+rVV10": 0.89, "HSE06-D3(BJ)": 0.91, "rev-vdW-DF2": 0.72, "RPBE": 0.12, "ωB97M-V": 0.99}, {"member": "NMe₂", "note": "Its own record lists a doubt. Its largest rise ends at a product far above its lowest. Its barrier is out of a deeper well, in which a bond has already changed.", "r²SCAN+rVV10": 1.06, "HSE06-D3(BJ)": 1.08, "rev-vdW-DF2": 0.94, "RPBE": 0.34, "ωB97M-V": 1.11}], "agreement": {"margin": 0.03, "all methods but RPBE": {"on_each_member's_sign": {"agree": 3, "disagree": 0}, "on_each_pair's_order": {"agree": 3, "disagree": 0}}, "all methods": {"on_each_member's_sign": {"agree": 3, "disagree": 0}, "on_each_pair's_order": {"agree": 3, "disagree": 0}}, "HSE06-D3(BJ) against r²SCAN+rVV10": {"on_each_member's_sign": {"agree": 3, "disagree": 0}, "on_each_pair's_order": {"agree": 3, "disagree": 0}, "mean_difference": 0.0133, "mean_absolute_difference_as_percent_of_the_mean_size": 1.3, "mean_absolute_difference_in_changes_between_members_as_percent_of_their_mean_size": 5.7}, "rev-vdW-DF2 against r²SCAN+rVV10": {"on_each_member's_sign": {"agree": 3, "disagree": 0}, "on_each_pair's_order": {"agree": 3, "disagree": 0}, "mean_difference": -0.15, "mean_absolute_difference_as_percent_of_the_mean_size": 14.1, "mean_absolute_difference_in_changes_between_members_as_percent_of_their_mean_size": 14.3}, "ωB97M-V against r²SCAN+rVV10": {"on_each_member's_sign": {"agree": 3, "disagree": 0}, "on_each_pair's_order": {"agree": 3, "disagree": 0}, "mean_difference": 0.0367, "mean_absolute_difference_as_percent_of_the_mean_size": 6.0, "mean_absolute_difference_in_changes_between_members_as_percent_of_their_mean_size": 40.0}, "RPBE against r²SCAN+rVV10": {"on_each_member's_sign": {"agree": 3, "disagree": 0}, "on_each_pair's_order": {"agree": 3, "disagree": 0}, "mean_difference": -0.473, "mean_absolute_difference_as_percent_of_the_mean_size": 48.9, "mean_absolute_difference_in_changes_between_members_as_percent_of_their_mean_size": 240.0}}}, {"quantity": "the saddle's energy from the gas, in eV", "methods_and_checks": ["Plane-wave PAW DFT on slabs in the DFT code, with no zero-point terms. A learned potential proposed the structures, r²SCAN+rVV10 converged them, and any other method is a single point on those. This sort of step missed our check against measurements. Against 4 measured apparent activation energies, of silanes with silica's OH and of water with Al–CH₃, with zero-point terms added, r²SCAN+rVV10 was off by 0.27 eV on average (31% of their mean size), and too low in 2. On the same structures the error was 0.26 eV (30%) in HSE06-D3(BJ), 0.28 eV (33%) in rev-vdW-DF2, 0.48 eV (56%) in RPBE. Of 5 differences over 0.3 eV between those cases, r²SCAN+rVV10 had the right sign in 3, and was off by 0.45 eV (55%) on average. One reference was measured in supercritical CO₂, and one is our slope through two measured rates. No barrier of a metal precursor, or on a nitride, was checked. As a rough test of energies, one molecule's ligand exchanges in r²SCAN+rVV10 released this share of a whole cycle's measured heat, which includes the film's condensation: 72% for Al₂O₃. RPBE has no dispersion term, so can put a state that dispersion binds, as it does a large adsorbed molecule, far too high. The methods' agreement is therefore also counted without it."], "members": [{"member": "Cl", "note": "Its own record lists a doubt.", "r²SCAN+rVV10": -0.3, "HSE06-D3(BJ)": -0.13, "rev-vdW-DF2": -0.13, "RPBE": 0.82, "ωB97M-V": -0.19}, {"member": "NEtMe", "note": "Its own record lists a doubt. Its largest rise ends at a product far above its lowest. Its barrier is out of a deeper well, in which a bond has already changed.", "r²SCAN+rVV10": -0.93, "HSE06-D3(BJ)": -0.8, "rev-vdW-DF2": -0.76, "RPBE": -0.08, "ωB97M-V": -0.83}, {"member": "NMe₂", "note": "Its own record lists a doubt. Its largest rise ends at a product far above its lowest. Its barrier is out of a deeper well, in which a bond has already changed.", "r²SCAN+rVV10": -0.94, "HSE06-D3(BJ)": -0.81, "rev-vdW-DF2": -0.79, "RPBE": -0.11, "ωB97M-V": -0.88}], "agreement": {"margin": 0.03, "all methods but RPBE": {"on_each_member's_sign": {"agree": 3, "disagree": 0}, "on_each_pair's_order": {"agree": 2, "disagree": 0, "too_close_to_tell": 1}}, "all methods": {"on_each_member's_sign": {"agree": 2, "disagree": 1}, "on_each_pair's_order": {"agree": 2, "disagree": 0, "too_close_to_tell": 1}}, "HSE06-D3(BJ) against r²SCAN+rVV10": {"on_each_member's_sign": {"agree": 3, "disagree": 0}, "on_each_pair's_order": {"agree": 2, "disagree": 0, "too_close_to_tell": 1}, "mean_difference": 0.143, "mean_absolute_difference_as_percent_of_the_mean_size": 19.8, "mean_absolute_difference_in_changes_between_members_as_percent_of_their_mean_size": 6.3}, "rev-vdW-DF2 against r²SCAN+rVV10": {"on_each_member's_sign": {"agree": 3, "disagree": 0}, "on_each_pair's_order": {"agree": 2, "disagree": 0, "too_close_to_tell": 1}, "mean_difference": 0.163, "mean_absolute_difference_as_percent_of_the_mean_size": 22.6, "mean_absolute_difference_in_changes_between_members_as_percent_of_their_mean_size": 3.1}, "ωB97M-V against r²SCAN+rVV10": {"on_each_member's_sign": {"agree": 3, "disagree": 0}, "on_each_pair's_order": {"agree": 2, "disagree": 0, "too_close_to_tell": 1}, "mean_difference": 0.09, "mean_absolute_difference_as_percent_of_the_mean_size": 12.4, "mean_absolute_difference_in_changes_between_members_as_percent_of_their_mean_size": 7.8}, "RPBE against r²SCAN+rVV10": {"on_each_member's_sign": {"agree": 2, "disagree": 1}, "on_each_pair's_order": {"agree": 2, "disagree": 0, "too_close_to_tell": 1}, "mean_difference": 0.933, "mean_absolute_difference_as_percent_of_the_mean_size": 129.0, "mean_absolute_difference_in_changes_between_members_as_percent_of_their_mean_size": 45.3}}}, {"quantity": "the adsorption energy, in eV", "methods_and_checks": ["Plane-wave PAW DFT on slabs in the DFT code, with no zero-point terms. A learned potential proposed the structures, r²SCAN+rVV10 converged them, and any other method is a single point on those. This sort of step missed our check against measurements. Against 4 measured apparent activation energies, of silanes with silica's OH and of water with Al–CH₃, with zero-point terms added, r²SCAN+rVV10 was off by 0.27 eV on average (31% of their mean size), and too low in 2. On the same structures the error was 0.26 eV (30%) in HSE06-D3(BJ), 0.28 eV (33%) in rev-vdW-DF2, 0.48 eV (56%) in RPBE. Of 5 differences over 0.3 eV between those cases, r²SCAN+rVV10 had the right sign in 3, and was off by 0.45 eV (55%) on average. One reference was measured in supercritical CO₂, and one is our slope through two measured rates. No barrier of a metal precursor, or on a nitride, was checked. As a rough test of energies, one molecule's ligand exchanges in r²SCAN+rVV10 released this share of a whole cycle's measured heat, which includes the film's condensation: 72% for Al₂O₃. RPBE has no dispersion term, so can put a state that dispersion binds, as it does a large adsorbed molecule, far too high. The methods' agreement is therefore also counted without it."], "members": [{"member": "Cl", "note": "Its own record lists a doubt.", "r²SCAN+rVV10": -1.28, "HSE06-D3(BJ)": -1.17, "rev-vdW-DF2": -1.11, "RPBE": -0.49, "ωB97M-V": -1.27}, {"member": "NEtMe", "note": "Its own record lists a doubt. Its largest rise ends at a product far above its lowest. Its barrier is out of a deeper well, in which a bond has already changed.", "r²SCAN+rVV10": -1.01, "HSE06-D3(BJ)": -0.89, "rev-vdW-DF2": -0.83, "RPBE": -0.2, "ωB97M-V": -0.98}, {"member": "NMe₂", "note": "Its own record lists a doubt. Its largest rise ends at a product far above its lowest. Its barrier is out of a deeper well, in which a bond has already changed.", "r²SCAN+rVV10": -0.98, "HSE06-D3(BJ)": -0.85, "rev-vdW-DF2": -0.81, "RPBE": -0.13, "ωB97M-V": -0.98}], "agreement": {"margin": 0.03, "all methods but RPBE": {"on_each_member's_sign": {"agree": 3, "disagree": 0}, "on_each_pair's_order": {"agree": 2, "disagree": 0, "too_close_to_tell": 1}}, "all methods": {"on_each_member's_sign": {"agree": 3, "disagree": 0}, "on_each_pair's_order": {"agree": 2, "disagree": 0, "too_close_to_tell": 1}}, "HSE06-D3(BJ) against r²SCAN+rVV10": {"on_each_member's_sign": {"agree": 3, "disagree": 0}, "on_each_pair's_order": {"agree": 2, "disagree": 0, "too_close_to_tell": 1}, "mean_difference": 0.12, "mean_absolute_difference_as_percent_of_the_mean_size": 11.0, "mean_absolute_difference_in_changes_between_members_as_percent_of_their_mean_size": 6.7}, "rev-vdW-DF2 against r²SCAN+rVV10": {"on_each_member's_sign": {"agree": 3, "disagree": 0}, "on_each_pair's_order": {"agree": 2, "disagree": 0, "too_close_to_tell": 1}, "mean_difference": 0.173, "mean_absolute_difference_as_percent_of_the_mean_size": 15.9, "mean_absolute_difference_in_changes_between_members_as_percent_of_their_mean_size": 3.3}, "ωB97M-V against r²SCAN+rVV10": {"on_each_member's_sign": {"agree": 3, "disagree": 0}, "on_each_pair's_order": {"agree": 2, "disagree": 0, "too_close_to_tell": 1}, "mean_difference": 0.0133, "mean_absolute_difference_as_percent_of_the_mean_size": 1.2, "mean_absolute_difference_in_changes_between_members_as_percent_of_their_mean_size": 10.0}, "RPBE against r²SCAN+rVV10": {"on_each_member's_sign": {"agree": 3, "disagree": 0}, "on_each_pair's_order": {"agree": 2, "disagree": 0, "too_close_to_tell": 1}, "mean_difference": 0.817, "mean_absolute_difference_as_percent_of_the_mean_size": 74.9, "mean_absolute_difference_in_changes_between_members_as_percent_of_their_mean_size": 20.0}}}, {"quantity": "the reaction energy, in eV", "methods_and_checks": ["Plane-wave PAW DFT on slabs in the DFT code, with no zero-point terms. A learned potential proposed the structures, r²SCAN+rVV10 converged them, and any other method is a single point on those. This sort of step missed our check against measurements. Against 4 measured apparent activation energies, of silanes with silica's OH and of water with Al–CH₃, with zero-point terms added, r²SCAN+rVV10 was off by 0.27 eV on average (31% of their mean size), and too low in 2. On the same structures the error was 0.26 eV (30%) in HSE06-D3(BJ), 0.28 eV (33%) in rev-vdW-DF2, 0.48 eV (56%) in RPBE. Of 5 differences over 0.3 eV between those cases, r²SCAN+rVV10 had the right sign in 3, and was off by 0.45 eV (55%) on average. One reference was measured in supercritical CO₂, and one is our slope through two measured rates. No barrier of a metal precursor, or on a nitride, was checked. As a rough test of energies, one molecule's ligand exchanges in r²SCAN+rVV10 released this share of a whole cycle's measured heat, which includes the film's condensation: 72% for Al₂O₃. RPBE has no dispersion term, so can put a state that dispersion binds, as it does a large adsorbed molecule, far too high. The methods' agreement is therefore also counted without it."], "members": [{"member": "Cl", "note": "Its own record lists a doubt.", "r²SCAN+rVV10": -0.04, "HSE06-D3(BJ)": 0.07, "rev-vdW-DF2": -0.03, "RPBE": 0.03, "ωB97M-V": -0.06}, {"member": "NEtMe", "note": "Its own record lists a doubt. Its largest rise ends at a product far above its lowest. Its barrier is out of a deeper well, in which a bond has already changed.", "r²SCAN+rVV10": -1.23, "HSE06-D3(BJ)": -1.14, "rev-vdW-DF2": -1.22, "RPBE": -2.23, "ωB97M-V": -1.13}, {"member": "NMe₂", "note": "Its own record lists a doubt. Its largest rise ends at a product far above its lowest. Its barrier is out of a deeper well, in which a bond has already changed.", "r²SCAN+rVV10": -0.96, "HSE06-D3(BJ)": -0.88, "rev-vdW-DF2": -0.95, "RPBE": -1.76, "ωB97M-V": -0.91}], "agreement": {"margin": 0.03, "all methods but RPBE": {"on_each_member's_sign": {"agree": 2, "disagree": 1}, "on_each_pair's_order": {"agree": 3, "disagree": 0}}, "all methods": {"on_each_member's_sign": {"agree": 2, "disagree": 1}, "on_each_pair's_order": {"agree": 3, "disagree": 0}}, "HSE06-D3(BJ) against r²SCAN+rVV10": {"on_each_member's_sign": {"agree": 2, "disagree": 1}, "on_each_pair's_order": {"agree": 3, "disagree": 0}, "mean_difference": 0.0933, "mean_absolute_difference_as_percent_of_the_mean_size": 12.6, "mean_absolute_difference_in_changes_between_members_as_percent_of_their_mean_size": 2.5}, "rev-vdW-DF2 against r²SCAN+rVV10": {"on_each_member's_sign": {"agree": 2, "disagree": 0, "too_close_to_tell": 1}, "on_each_pair's_order": {"agree": 3, "disagree": 0}, "mean_difference": 0.01, "mean_absolute_difference_as_percent_of_the_mean_size": 1.3, "mean_absolute_difference_in_changes_between_members_as_percent_of_their_mean_size": 0.0}, "ωB97M-V against r²SCAN+rVV10": {"on_each_member's_sign": {"agree": 3, "disagree": 0}, "on_each_pair's_order": {"agree": 3, "disagree": 0}, "mean_difference": 0.0433, "mean_absolute_difference_as_percent_of_the_mean_size": 7.6, "mean_absolute_difference_in_changes_between_members_as_percent_of_their_mean_size": 10.1}, "RPBE against r²SCAN+rVV10": {"on_each_member's_sign": {"agree": 2, "disagree": 0, "too_close_to_tell": 1}, "on_each_pair's_order": {"agree": 3, "disagree": 0}, "mean_difference": -0.577, "mean_absolute_difference_as_percent_of_the_mean_size": 83.9, "mean_absolute_difference_in_changes_between_members_as_percent_of_their_mean_size": 89.9}}}]}